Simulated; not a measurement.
{"formula": "GaMoF6", "space_group": "R-3", "property": "electronic permittivity and Born charges", "method": {"name": "HSE06 perturbation theory, with the ions held, on the structure from r²SCAN+U (U = 2.7 eV on Mo), in its magnetic order", "program": "dft", "known_error": "In our tests of HSE06 on 15 magnetic insulators, beside four in which it gave no value or didn't finish, the electronic permittivity was typically 6% from the measured one, and no crystal's mean error was much over 10%, except in two compounds of Eu, whose values were 20 and 51% too high, but no tested crystal had a moment on a 4d or 5d metal."}, "notes": ["The indices and the reflectance, at normal incidence, hold well below the gap and above the vibrations, and the polarisability is by Clausius and Mossotti's relation. A single permittivity is a mean over directions, and the single index and the reflectance follow from the mean electronic permittivity. The principal indices are listed lowest first, and the birefringence is their spread.", "Tensors have x along a and y in the plane of a and b, and a Born tensor is that of the atom at its site's listed position, with a row for each direction of the field.", "The structure's stability wasn't tested in HSE06.", "The remaining notes are on the crystal's structure and ground state.", "The gap in r²SCAN+U may be too narrow, but a U on Mo or W can also open a gap in a crystal that is really a metal.", "r²SCAN+U can choose the wrong magnetic order, or give one to a crystal that really has none."], "caution": "The crystal's structure or ground state is in some doubt; see the notes after the results.", "values": {"electronic_permittivity": 2.37, "refractive_index": 1.54, "principal_refractive_indices": [1.534, 1.534, 1.551], "birefringence": 0.016, "reflectance_below_the_gap": 0.045, "electronic_polarisability_Å3_per_formula_unit": 7.62, "electronic_permittivity_tensor": [[2.35, 0, 0], [0, 2.35, 0], [0, 0, 2.4]], "born_charges_e": [{"site": "Ga", "mean": 3.43, "tensor": [[3.34, 0.46, 0], [-0.46, 3.34, 0], [0, 0, 3.61]]}, {"site": "Mo", "mean": 3.4, "tensor": [[3.36, -0.28, 0], [0.28, 3.36, 0], [0, 0, 3.47]]}, {"site": "F", "mean": -1.14, "tensor": [[-1.4, -0.35, 0.66], [-0.28, -0.83, 0.31], [0.65, 0.3, -1.18]]}]}, "structure": {"cell": {"a": 5.059, "c": 13.78}, "sites": [["Ga", "3a", 0, 0, 0], ["Mo", "3b", 0, 0, 0.5], ["F", "18f", 0.0181, 0.3748, 0.746]], "relaxed_in": "r²SCAN+U (U = 2.7 eV on Mo)", "starting_structure": "a calculated one, made by putting other elements into a structure from the Materials Project or the Crystallography Open Database and relaxing it with the learned potential PET-OMat"}, "ground_state": {"method": "r²SCAN+U", "program": "dft", "energy_above_hull_meV_per_atom": 0, "magnetic_order": "ferromagnetic", "kind_of_order_is_decided_in_this_method": false}, "notes_on_the_results": {"notes": ["The remaining notes are on the crystal's structure and ground state.", "The magnetic order is undecided, since the lowest states are too close to rank with confidence.", "The gap depends on the order: in r²SCAN+U and on the same k-points, another state, with opposed spins and no net moment, has a gap that is 0.12 eV wider."]}, "run_times": {"this_property": ["HSE06 single point (8 atoms, 3×3×3 k-mesh, spin-polarised): 9 s on 16 vCPUs (AMD EPYC).", "HSE06 DFPT permittivity and Born charges with their ground state (8 atoms, 3×3×3 k-mesh, further k-points of its own for the field's response, spin-polarised): 54 s on 16 vCPUs (AMD EPYC).", "Together these used 17 vCPU-minutes."]}}